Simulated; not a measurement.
{"formula": "C15H15F3N2O2S", "space_group": "P-1", "property": "relaxed structure and formation energy", "method": {"name": "r²SCAN+rVV10", "program": "dft", "known_error": "On molecular and organic crystals with hydrogen in our tests, none with a Hubbard U, it put 14 formation energies 0.1 eV per atom below their measured enthalpies, and made volumes 5% too small, on average. Its competing phases and elements may have used any of our builds. Put on one zero, their energies agreed within 0.13 meV per atom in nine of ten, but about one magnetic run in fifty ended in another state."}, "notes": ["The hull is built from a list of measured and predicted phases of these elements, in the same method. Most of those were relaxed by a learned potential and then loosely by DFT, which in a few left the potential's cell as it was.", "The formation energy leaves out zero-point energy, which matters with so much hydrogen, and in our tests those of compounds rich in N–H bonds lay 0.06 to 0.19 eV per atom below their measured enthalpies.", "The cohesive energy is relative to free atoms, and not to free molecules.", "An organic compound can lie far above the hull and still keep, since its bonds change only over high barriers.", "The groups are judged by their atoms' distances, and leave out bonds to metals.", "A label such as C1 counts that element's sites, in the structure's order.", "The formation energy is relative to graphite, H₂ molecules, O₂ molecules, N₂ molecules, orthorhombic S₈ and F₂ molecules.", "Our list of phases has no other structure of this formula, so none was compared.", "In a crystal of molecules, the gap in r²SCAN+rVV10 was typically 35 to 45% narrower than by G₀W₀ in our tests."], "values": {"formation_energy_eV_per_atom": -0.351, "energy_above_hull_meV_per_atom": 235, "cohesive_energy_eV_per_atom": 4.87, "band_gap_eV": 2.97, "gap_is_direct": false, "least_direct_gap_eV": 3.05, "density_g_per_cm3": 1.57, "volume_Å3_per_atom": 9.56, "magnetic_order": "none", "covalent_groups_of_non_metals_per_formula_unit": {"C15H15F3N2O2S": 1}, "dimensions_of_bonding": 0, "is_polar": false, "nearest_neighbours_Å": {"H–N": 1.02, "C–H": 1.08, "C–O": 1.23, "C–N": 1.33, "C–F": 1.34, "C–C": 1.36, "C–S": 1.69}, "neighbours": {"C1, C9 and C13": "3 C at 1.36 to 1.53 Å", "C2 and C11": "3 H at 1.09 Å and 1 C at 1.49 to 1.51 Å", "C3": "2 O at 1.23 and 1.34 Å and 1 C at 1.46 Å", "C4": "2 H at 1.09 Å (108° apart), 1 O at 1.45 Å and 1 C at 1.51 Å (O–C–C 106°)", "C5": "1 H at 1.09 Å, 1 N at 1.47 Å and 2 C at 1.50 and 1.53 Å", "C6, C10, C12 and C14": "1 H at 1.08 Å and 2 C at 1.39 to 1.40 Å (C–C–C 120 to 121°)", "C7": "2 N at 1.33 and 1.36 Å (116° apart) and 1 S at 1.69 Å", "C8": "2 C at 1.36 and 1.49 Å and 1 N at 1.38 Å", "C15": "3 F (1 at 1.34, 1 at 1.35 and 1 at 1.36 Å) and 1 C at 1.49 Å", "H1, H2, H3, H5, H6, H7, H8, H9, H10, H11, H13, H14 and H15": "1 C at 1.08 to 1.09 Å", "H4": "1 N at 1.03 Å, facing 1 S at 2.27 Å (N–H···S 166°)", "H12": "1 N at 1.02 Å, facing 1 O at 1.91 Å (N–H···O 166°)", "O1": "2 C at 1.34 and 1.45 Å (118° apart)", "O2": "1 C at 1.23 Å", "N1 and N2": "1 H at 1.02 to 1.03 Å and 2 C at 1.33 to 1.47 Å (C–N–C 123 to 124°)", "S": "1 C at 1.69 Å", "F1, F2 and F3": "1 C at 1.34 to 1.36 Å"}, "lowest_mixture_of_other_formulas": [{"formula": "C", "share_of_atoms": 0.382}, {"formula": "NH4HF2", "space_group": "Pmna", "share_of_atoms": 0.21, "formation_energy_eV_per_atom": -1.183, "structure_is_from": "the Materials Project"}, {"formula": "H2O", "space_group": "R-3", "share_of_atoms": 0.158, "formation_energy_eV_per_atom": -1.067, "structure_is_from": "the Materials Project"}, {"formula": "NH4F", "space_group": "P-43m", "share_of_atoms": 0.158, "formation_energy_eV_per_atom": -0.962, "structure_is_from": "our own calculations"}, {"formula": "CH4", "space_group": "I-43m", "share_of_atoms": 0.066, "formation_energy_eV_per_atom": -0.258, "structure_is_from": "the Materials Project"}, {"formula": "S", "share_of_atoms": 0.026}], "energy_above_that_mixture_meV_per_atom": 235}, "structure": {"cell": {"a": 7.19, "b": 9.17, "c": 12.319, "alpha": 73.96, "beta": 88.47, "gamma": 69.01}, "sites": [["C", "2i", 0.0044, 0.3922, 0.1432], ["C", "2i", 0.005, 0.2182, 0.6768], ["C", "2i", 0.1158, 0.4886, 0.1632], ["C", "2i", 0.1185, 0.6978, 0.2421], ["C", "2i", 0.1311, 0.2265, 0.1335], ["C", "2i", 0.147, 0.13, 0.3498], ["C", "2i", 0.1821, 0.8023, 0.9134], ["C", "2i", 0.197, 0.5656, 0.8573], ["C", "2i", 0.2201, 0.1031, 0.2484], ["C", "2i", 0.2291, 0.0142, 0.4527], ["C", "2i", 0.3458, 0.412, 0.8423], ["C", "2i", 0.3773, 0.9578, 0.2514], ["C", "2i", 0.3852, 0.8702, 0.4543], ["C", "2i", 0.4599, 0.8417, 0.3536], ["C", "2i", 0.4651, 0.7401, 0.5636], ["H", "2i", 0.0172, 0.3077, 0.5999], ["H", "2i", 0.0265, 0.243, 0.349], ["H", "2i", 0.0662, 0.8565, 0.3469], ["H", "2i", 0.0873, 0.0763, 0.0386], ["H", "2i", 0.1544, 0.139, 0.7162], ["H", "2i", 0.1312, 0.7841, 0.1634], ["H", "2i", 0.1726, 0.0361, 0.5314], ["H", "2i", 0.2559, 0.2346, 0.0825], ["H", "2i", 0.2686, 0.6171, 0.2793], ["H", "2i", 0.2989, 0.3092, 0.8765], ["H", "2i", 0.3612, 0.4254, 0.752], ["H", "2i", 0.4316, 0.6423, 0.8702], ["H", "2i", 0.4355, 0.9359, 0.1729], ["H", "2i", 0.4169, 0.2703, 0.644], ["H", "2i", 0.4911, 0.3865, 0.8827], ["O", "2i", 0.0157, 0.6009, 0.2148], ["O", "2i", 0.289, 0.4645, 0.1397], ["N", "2i", 0.0116, 0.1671, 0.0746], ["N", "2i", 0.2811, 0.6727, 0.8736], ["S", "2i", 0.3057, 0.9101, 0.9484], ["F", "2i", 0.3379, 0.3463, 0.4339], ["F", "2i", 0.3734, 0.6294, 0.5816], ["F", "2i", 0.4365, 0.799, 0.6534]], "relaxed_in": "r²SCAN+rVV10", "before_relaxation": {"source": "a measured one from the Crystallography Open Database", "space_group": "P-1", "cell": {"a": 7.268, "b": 9.32, "c": 12.478, "alpha": 74.2, "beta": 88.09, "gamma": 69.38}, "sites": [["C", "2i", 0.0065, 0.3842, 0.1456], ["C", "2i", 0.0075, 0.2226, 0.6835], ["C", "2i", 0.1193, 0.4799, 0.1648], ["C", "2i", 0.1217, 0.6869, 0.2425], ["C", "2i", 0.1317, 0.2218, 0.1351], ["C", "2i", 0.1469, 0.1252, 0.3483], ["C", "2i", 0.1797, 0.8043, 0.914], ["C", "2i", 0.1916, 0.5729, 0.8562], ["C", "2i", 0.219, 0.1004, 0.248], ["C", "2i", 0.2264, 0.0111, 0.4489], ["C", "2i", 0.34, 0.4207, 0.8439], ["C", "2i", 0.374, 0.959, 0.2495], ["C", "2i", 0.3786, 0.8706, 0.4491], ["C", "2i", 0.4529, 0.8441, 0.3494], ["C", "2i", 0.4567, 0.7427, 0.5561], ["H", "2i", 0.021, 0.296, 0.6166], ["H", "2i", 0.045, 0.221, 0.3494], ["H", "2i", 0.054, 0.848, 0.3353], ["H", "2i", 0.075, 0.093, 0.0462], ["H", "2i", 0.132, 0.156, 0.7222], ["H", "2i", 0.139, 0.759, 0.1723], ["H", "2i", 0.179, 0.029, 0.5173], ["H", "2i", 0.246, 0.2234, 0.0902], ["H", "2i", 0.251, 0.616, 0.28], ["H", "2i", 0.292, 0.332, 0.8678], ["H", "2i", 0.367, 0.431, 0.765], ["H", "2i", 0.393, 0.652, 0.8721], ["H", "2i", 0.424, 0.941, 0.1811], ["H", "2i", 0.443, 0.253, 0.6503], ["H", "2i", 0.456, 0.395, 0.8874], ["O", "2i", 0.0206, 0.589, 0.2169], ["O", "2i", 0.2879, 0.4574, 0.14], ["N", "2i", 0.0131, 0.1626, 0.077], ["N", "2i", 0.2762, 0.6783, 0.8736], ["S", "2i", 0.3032, 0.9069, 0.9528], ["F", "2i", 0.3506, 0.3394, 0.4419], ["F", "2i", 0.3667, 0.635, 0.574], ["F", "2i", 0.4295, 0.7989, 0.6452]]}}, "measured": ["Measured at 120 K: a = 7.268 Å, b = 9.320 Å, c = 12.478 Å, α = 74.20°, β = 88.09° and γ = 69.38° (Nayak et al., Acta Crystallographica E, 2011; COD 2230858). The relaxed volume is 4.3% smaller. In the measured cell, the relaxed fractional coordinates put every atom but H within 0.13 Å of its measured place, and every H within 0.27 Å. A measured place of H is often rough, above all where it was found with X-rays, which hardly see H and put it too near the atom that it is bonded to."], "notes_on_the_results": {"notes": ["DFT reaches this structure both by itself and after a learned potential has taken the relaxation's first steps. No distortion of lower symmetry was looked for, except any that an order of spins or orbitals brings, so the crystal may be unstable against one.", "The strongest bonds, judged by their lengths, form separate C₁₅H₁₅O₂N₂SF₃ groups, and the shortest contact between those is H–O at 1.91 Å. Between atoms other than H it is O–N at 2.91 Å.", "The NH₄F in the mixture lies 11 meV per atom below a measured form, which is in space group P6_3mc (COD 2107259).", "No moments survive from a start with parallel spins.", "The band gap is indirect, from the zone-boundary point k = (0.5, 0.5, 0) to Γ. The least direct gap lies at a point near k = (0.23, 0.23, −0.07). Here k is in the reciprocal axes of the conventional cell."]}, "run_times": {"relaxation_and_ground_state": ["The learned potential PET-MAD, first guess at the structure, which DFT may not use (76 atoms): 76 s on 4 vCPUs (AMD EPYC).", "r²SCAN+rVV10 single point, 2 runs (76 atoms, 18 k-points, spin-polarised): 36 to 62 s each on 16 vCPUs (Intel Xeon).", "r²SCAN+rVV10 relaxation, 4 runs (76 atoms): from 11 s (18 k-points, 2 steps) to 62 s (18 k-points, 17 steps) on 16 vCPUs (AMD EPYC), summing to 2.1 min.", "r²SCAN+rVV10 single point with band energies, 3 runs (76 atoms, 18 k-points): from 8 s (bands at 15 k-points) to 41 s (bands at 94 k-points) on 16 vCPUs (AMD EPYC), summing to 69 s.", "Together these used 83 vCPU-minutes."]}}